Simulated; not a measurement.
{"formula": "Cd2SnSiAs4", "space_group": "I-4", "property": "phonon spectrum", "method": {"name": "harmonic phonons by finite displacements in r²SCAN+rVV10", "program": "The DFT code for the forces and phonopy 4.13 for the interpolation, with our own scripts for the force constants and sums", "known_error": "In our tests of r²SCAN on insulators without moments, the highest optical frequency at Γ, without any longitudinal shift, was typically 1.3% from the measured one (91 crystals) and the entropy at 298 K 1.2% (62), with nine in ten within about 6 and 4%, but one soft polar mode was 30% too low."}, "notes": ["The force constants are from frozen waves at 4 distinct wavevectors, on a superlattice that is at least 12 Å across.", "The LO–TO splitting is from Born charges and ε∞ found by perturbation theory with r²SCAN.", "The optical frequencies at Γ are without the shift of the longitudinal modes.", "The sums over the modes are given whether or not the crystal survives to each temperature, and leave out anharmonicity and thermal expansion.", "An instability between the calculated wavevectors could be missed, as could a weak one to a uniform strain.", "The Debye temperature is that of a Debye spectrum with the same mean frequency, and can lie far from the usual one, which rests on the sound waves.", "The dispersion's lines are in the reciprocal axes of the conventional cell, and run from Γ up to the wave that doubles the primitive cell. A point with * is interpolated, which is least sure for the lowest branches, and can make a real mode imaginary. At ζ = 0 the longitudinal modes have their shift for that direction.", "Wavevectors q are in the reciprocal axes of the conventional cell.", "The values leave out spin–orbit coupling."], "caution": "The crystal's structure or ground state is in some doubt; see the notes after the results.", "structure": {"cell": {"a": 6, "c": 11.447}, "sites": [["Cd", "2a", 0, 0, 0], ["Cd", "2c", 0, 0.5, 0.25], ["Sn", "2b", 0, 0, 0.5], ["Si", "2d", 0, 0.5, 0.75], ["As", "8g", 0.2279, 0.2697, 0.6333]], "relaxed_in": "r²SCAN+rVV10", "starting_structure": "a calculated one, made by putting other elements into a structure from the Materials Project or the Crystallography Open Database and relaxing it with the learned potential PET-OMat"}, "values": {"has_imaginary_modes": false, "highest_frequency_cm-1": 394, "optical_frequencies_at_gamma_cm-1": [45, 45, 66, 75, 90, 90, 159, 159, 181, 186, 189, 195, 195, 199, 213, 226, 226, 234, 371, 377, 377], "highest_longitudinal_frequency_at_gamma_cm-1": 385, "frequencies_at_zone_boundary_cm-1": {"q = (0, 0, 1)": [39, 39, 50, 50, 50, 59, 73, 73, 105, 136, 169, 169, 192, 192, 192, 199, 205, 213, 230, 230, 238, 378, 388, 388], "q = (1/2, 1/2, 0)": [40, 40, 45, 47, 51, 60, 81, 82, 124, 144, 167, 174, 183, 188, 192, 195, 210, 211, 228, 232, 233, 377, 379, 394], "q = (1/2, 0, 1/2)": [45, 47, 52, 59, 63, 76, 85, 86, 111, 130, 152, 158, 181, 187, 197, 203, 204, 215, 228, 234, 236, 363, 384, 387]}, "dispersion_cm-1": {"(ζ, 0, 0)": {"ζ = 0": [0, 0, 0, 45, 45, 66, 75, 90, 91, 159, 165, 181, 186, 189, 195, 197, 199, 213, 226, 232, 234, 371, 377, 385], "ζ = 1/4*": [30, 33, 48, 50, 54, 66, 75, 89, 92, 151, 155, 179, 181, 189, 195, 198, 203, 212, 226, 234, 235, 367, 380, 385], "ζ = 1/2*": [43, 50, 52, 54, 68, 76, 82, 87, 106, 136, 149, 162, 175, 189, 199, 203, 204, 216, 227, 234, 235, 363, 384, 387], "ζ = 3/4*": [44, 47, 51, 54, 60, 65, 73, 80, 111, 141, 155, 162, 181, 189, 198, 201, 208, 215, 230, 232, 236, 371, 387, 388], "ζ = 1": [39, 39, 50, 50, 50, 59, 73, 73, 105, 136, 169, 169, 192, 192, 192, 199, 205, 213, 230, 230, 238, 378, 388, 388]}, "(ζ, ζ, 0)": {"ζ = 0": [0, 0, 0, 45, 45, 66, 75, 90, 91, 159, 165, 181, 186, 189, 195, 197, 199, 213, 226, 232, 234, 371, 377, 385], "ζ = 1/8*": [21, 24, 39, 45, 50, 65, 74, 87, 94, 154, 160, 181, 186, 187, 193, 197, 204, 212, 227, 232, 235, 369, 379, 384], "ζ = 1/4*": [38, 42, 46, 50, 63, 71, 77, 79, 97, 143, 161, 178, 181, 187, 194, 199, 205, 214, 227, 231, 236, 368, 382, 386], "ζ = 3/8*": [41, 44, 47, 49, 58, 64, 75, 85, 112, 144, 165, 173, 179, 189, 194, 199, 204, 214, 228, 231, 234, 373, 380, 391], "ζ = 1/2": [40, 40, 45, 47, 51, 60, 81, 82, 124, 144, 167, 174, 183, 188, 192, 195, 210, 211, 228, 232, 233, 377, 379, 394]}, "(0, 0, ζ)": {"ζ = 0": [0, 0, 0, 45, 45, 66, 75, 90, 90, 159, 159, 181, 186, 195, 195, 195, 204, 213, 226, 226, 235, 377, 377, 378], "ζ = 1/4*": [13, 13, 29, 46, 46, 64, 75, 87, 87, 161, 161, 181, 185, 191, 195, 195, 204, 217, 227, 227, 235, 378, 379, 379], "ζ = 1/2*": [26, 26, 47, 47, 52, 59, 76, 81, 81, 165, 165, 168, 187, 193, 194, 194, 203, 219, 228, 228, 236, 378, 383, 383], "ζ = 3/4*": [36, 36, 48, 48, 52, 60, 76, 76, 92, 149, 168, 168, 190, 193, 193, 199, 201, 217, 229, 229, 238, 378, 386, 386], "ζ = 1": [39, 39, 50, 50, 50, 59, 73, 73, 105, 136, 169, 169, 192, 192, 192, 199, 205, 213, 230, 230, 238, 378, 388, 388]}}, "density_of_states": {"bin_width_cm-1": 20, "percent_of_modes": [0, 3, 16, 10, 6, 2, 1, 7, 5, 14, 10, 12, 0, 0, 0, 0, 0, 0, 4, 8]}, "mean_frequency_cm-1": 169, "mean_frequency_by_element_cm-1": {"Cd": 100, "Sn": 135, "Si": 331, "As": 172}, "debye_temperature_of_the_mean_frequency_K": 325, "widest_gap_cm-1": 125, "branch_groups": [{"branches": 18, "range_cm-1": [0, 219], "kinetic_energy_percent": {"As": 52, "Cd": 33, "Sn": 12}}, {"branches": 3, "range_cm-1": [226, 238], "kinetic_energy_percent": {"As": 68, "Sn": 30}}, {"branches": 3, "range_cm-1": [363, 394], "kinetic_energy_percent": {"Si": 81, "As": 19}}], "zero_point_energy_meV_per_atom": 31.5, "vibrational_free_energy_meV_per_atom": {"50 K": 30, "100 K": 25, "200 K": 3, "298 K": -29, "600 K": -172, "1000 K": -420}, "vibrational_entropy_J_per_K_mol_atoms": {"50 K": 5.8, "100 K": 14.3, "200 K": 27.4, "298 K": 36.3, "600 K": 53.1, "1000 K": 65.7}, "isochoric_heat_capacity_J_per_K_mol_atoms": {"50 K": 8.7, "100 K": 15.8, "200 K": 21.5, "298 K": 23.2, "600 K": 24.5, "1000 K": 24.8}, "isochoric_specific_heat_at_298_K_J_per_g_K": 0.277, "mean_on_site_force_constant_N_per_m": {"Cd": 90, "Sn": 168, "Si": 200, "As": 158}, "rms_displacement_along_one_axis_at_298_K_Å": {"Cd": 0.13, "Sn": 0.102, "Si": 0.095, "As": 0.104}, "rms_displacement_along_one_axis_at_0_K_Å": {"Cd": 0.046, "Sn": 0.039, "Si": 0.05, "As": 0.043}, "rms_displacement_by_axis_at_298_K_Å": {"Cd": {"c": 0.133, "perpendicular to c": 0.129}, "Sn": {"c": 0.099, "perpendicular to c": 0.104}, "Si": {"c": 0.093, "perpendicular to c": 0.096}, "As": {"c": 0.108, "perpendicular to c": 0.102}}}, "ground_state": {"method": "r²SCAN+rVV10", "program": "dft", "energy_above_hull_meV_per_atom": 2, "magnetic_order": "none"}, "notes_on_the_results": {"notes": ["The zone's boundary is listed only where a wave doubles the cell. The softest mode there has 67% of its kinetic energy on Cd and 32% on As, and moves the atoms mostly perpendicular to c. Cd moves furthest.", "The remaining notes are on the crystal's structure and ground state.", "At its size, the gap in r²SCAN+rVV10 is typically 20 to 40% too narrow, by our tests, and can be under half the real one."]}, "run_times": {"this_property": ["r²SCAN+rVV10 single point (8 atoms, 256 k-points): 27 s on 4 vCPUs (AMD EPYC).", "r²SCAN+rVV10 single point, 58 runs: from 16 s (8 atoms, 256 k-points) to 41 s (16 atoms, 128 k-points) on 16 vCPUs (AMD EPYC), summing to 27 min.", "r²SCAN DFPT permittivity and Born charges with their ground state (8 atoms, 200 k-points, further k-points of its own for the field's response): 2.1 min on 16 vCPUs (AMD EPYC).", "phonopy, phonon spectrum and thermal properties from given force constants (8 atoms): 3 s on 4 vCPUs (AMD EPYC).", "phonopy, phonon density of states from given force constants (8 atoms): 3 s on 4 vCPUs (AMD EPYC).", "phonopy, phonon dispersion from given force constants (8 atoms): 3 s on 4 vCPUs (AMD EPYC).", "Together these used 7.9 vCPU-hours."]}}